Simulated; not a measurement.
{"formula": "Cs2HgCl4", "space_group": "Pnma", "property": "relaxed structure and ground state", "method": {"name": "rVV10", "program": "VASP 6.6.1", "in_general": "The crystal is relaxed with density functional theory in VASP, a plane-wave PAW code, using rVV10, a nonlocal van der Waals functional, with spin. DFT starts from a learned potential's guess (PET-MAD or PET-OMat) where that lies near the starting structure, and from the starting structure too where the guess goes far. A few collinear magnetic orders are tried wherever a moment survives, and the relaxation keeps the starting symmetry unless such an order lowers it. All this is at 0 K, for perfectly ordered crystals, without zero-point energy, spin–orbit coupling or a Hubbard U. VASP gives the energies, forces and stresses, and our own optimiser moves the atoms and the cell, with the stress corrected for the finite cutoff."}, "structure": {"cell": {"a": 9.914, "b": 7.452, "c": 13.144}, "sites": [["Cs", "4c", 0.0212, 0.25, 0.1692], ["Cs", "4c", 0.3845, 0.25, 0.9147], ["Hg", "4c", 0.2876, 0.25, 0.5792], ["Cl", "4c", 0.0386, 0.25, 0.8996], ["Cl", "4c", 0.1796, 0.25, 0.401], ["Cl", "8d", 0.1687, 0.5209, 0.6548]], "relaxed_in": "rVV10", "starting_structure": "a calculated one from the Materials Project", "before_relaxation": {"space_group": "Pnma", "cell": {"a": 9.948, "b": 7.573, "c": 13.672}, "sites": [["Cs", "4c", 0.0157, 0.25, 0.1773], ["Cs", "4c", 0.3851, 0.25, 0.9252], ["Hg", "4c", 0.2881, 0.25, 0.5756], ["Cl", "4c", 0.0354, 0.25, 0.9144], ["Cl", "4c", 0.1788, 0.25, 0.4069], ["Cl", "8d", 0.1754, 0.5139, 0.6519]]}}, "values": {"volume_Å3_per_atom": 34.68, "density_g_per_cm3": 4.16, "formation_energy_eV_per_atom": -1.596, "band_gap_eV": 2.55, "least_direct_gap_eV": 2.55, "magnetic_order": "none"}, "notes_on_the_results": {"notes": ["Relaxed Cs₂HgCl₄: space group Pnma, 28 atoms in the primitive cell, 34.68 Å³ per atom, 4.16 g/cm³", "Neighbours: Cs1 has 9 Cl at 3.43 to 3.88 Å. Cs2 has 8 Cl at 3.44 to 3.80 Å [3 more Cl at 4.40 to 4.51 Å]. Hg has 4 Cl (1 at 2.50, 2 at 2.54 and 1 at 2.58 Å) [HgCl₄ tetrahedron, angles 99 to 121°]. Cl1 has 1 Hg at 2.50 Å and 4 Cs (1 at 3.44, 1 at 3.55 and 2 at 3.88 Å). Cl2 has 1 Hg at 2.58 Å and 5 Cs at 3.43 to 3.80 Å. Cl3 has 1 Hg at 2.54 Å and 4 Cs at 3.44 to 3.63 Å. The shortest Cs–Hg distance is 4.00 Å.", "Formation energy: −1.596 eV per atom, from bcc Cs (space group Im-3m), bcc Hg (space group Im-3m; rVV10 puts this form 18 meV per atom lower than α-Hg) and Cl₂ molecules.", "Magnetism: no moments survive from a start with parallel spins.", "Band gap (rVV10): 2.55 eV, direct, at Γ."]}, "run_times": {"this_calculation": ["The learned potential PET-MAD, first guess at the structure, which DFT may not use (28 atoms): 12 s on 4 vCPUs (AMD EPYC).", "VASP, rVV10 single point, 2 runs (28 atoms): 3.7 min (8 k-points, spin-polarised, light settings) and 5.1 min (24 k-points) on 32 vCPUs (AMD EPYC).", "The learned potential PET-OMat, finite-difference Hessian to precondition DFT's relaxation (28 atoms): 12 s on 4 vCPUs (AMD EPYC).", "VASP, rVV10 relaxation (28 atoms, 8 k-points, 6 steps): 14 min on 32 vCPUs (AMD EPYC).", "VASP, rVV10 single point with band energies (28 atoms, 12 k-points, bands at 51 k-points): 12 min on 32 vCPUs (AMD EPYC).", "Together these used 18 vCPU-hours."]}}